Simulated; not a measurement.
{"formula": "Eu2Mg3H10", "space_group": "C2/m", "property": "Bader charges", "method": {"name": "r²SCAN, with Bader's analysis of the density", "program": "our DFT code", "known_error": "In our tests on over 100 crystals, our DFT code's and VASP's mean charges of an element differed by 0.01 e in the median, and by about 0.3 e at most, in perchlorates, where our DFT code's match a calculation with all the electrons."}, "notes": ["Sites are numbered by element in the order of the structure's list, and are given only where an element's atoms differ by 0.05 e or more.", "A Bader charge is not an oxidation state: in a salt it's usually smaller, and in an alloy it also counts how the atoms share the space.", "Our own script averages the atoms' charges, and gives any maximum of the density on a bond between two like atoms of a non-metal or metalloid to those atoms.", "The remaining notes are on the crystal's structure and ground state.", "The measured crystal that matches it was made under high pressure, and may be only metastable at normal pressure.", "r²SCAN can make the volume of a compound of divalent Eu 5% too small.", "r²SCAN puts europium's filled 4f states too high, so the real gap may be much wider than r²SCAN's.", "r²SCAN can choose the wrong magnetic order, or give one to a crystal that really has none."], "structure": {"cell": {"a": 17.378, "b": 5.62, "c": 7.246, "beta": 110.93}, "sites": [["Eu", "4i", 0.1165, 0, 0.722], ["Eu", "4i", 0.2231, 0, 0.3186], ["Mg", "4g", 0, 0.2415, 0], ["Mg", "4i", 0.3245, 0, 0.9755], ["Mg", "4i", 0.4248, 0, 0.5524], ["H", "4e", 0.25, 0.25, 0], ["H", "4h", 0, 0.2642, 0.5], ["H", "4i", 0.0118, 0, 0.1919], ["H", "4i", 0.2597, 0, 0.702], ["H", "4i", 0.3638, 0, 0.2579], ["H", "4i", 0.4808, 0, 0.823], ["H", "8j", 0.1151, 0.2244, 0.0337], ["H", "8j", 0.1542, 0.2526, 0.4817]], "relaxed_in": "r²SCAN", "starting_structure": "a measured one, of the deuterated compound, from the Crystallography Open Database"}, "values": {"mean_charges_e": {"Eu": 1.47, "Mg": 1.66, "H": -0.79}, "charges_of_unlike_sites_e": {"H1": -0.8, "H2": -0.8, "H3": -0.8, "H4": -0.75, "H5": -0.79, "H6": -0.86, "H7": -0.81, "H8": -0.75}, "mean_basin_volumes_Å3": {"Eu": 19.9, "Mg": 5.6, "H": 10.9}}, "ground_state": {"method": "r²SCAN", "program": "our DFT code", "energy_above_hull_meV_per_atom": 14, "magnetic_order": "ferromagnetic"}, "run_times": {"this_property": ["Our DFT code, r²SCAN single point with Bader charges (30 atoms, 128 k-points, spin-polarised): 51 s on 16 vCPUs (AMD EPYC)."]}}